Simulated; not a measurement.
{"defect": "interstitial O", "place": "0.7 Å into the Si from interface 2, the lower (001) face of Si under HfSiO₄", "stack": "HfSiO₄ on Si(001)", "series": ["interstitial O in a stack of HfSiO₄ on Si(001), by its depth at interface 2, the lower (001) face of Si under HfSiO₄"], "model": "The clean cell has 234 atoms and is 10.9 × 10.9 Å in the plane. It repeats 17 Å of Si and 16 Å of amorphous HfSiO₄, with no vacuum. The cell is a periodic stack of 17 Å of Si(001), at its own r²SCAN lattice in the plane, and 16 Å of amorphous HfSiO₄, of about 5.5 g/cm³. The channel's two faces have 24 Si–O and 4 Si–H bonds, and 2 Si–Si between their own atoms. The film has just enough oxygen to close every shell. The learned potentials NEP89 and PET-MAD melted the film and cooled it over about 160 ps, with restraints that kept the faces' chosen bonds, the layers and a small dipole, and kept it from crystallising. It was chosen from several such quenches for a clean gap and a weak field in the channel, in r²SCAN. r²SCAN made and undid 24 defects in it, to let it settle, and relaxed its atoms and its period. A real interface has many local structures, and this is only one model.", "method": "Plane-wave PAW DFT in our DFT code, with waves that fade out about a cutoff of 510 eV and end at 561, the one k-point (¼, ¼, ¼) and 0.01 eV of Gaussian smearing. The meta-GGA r²SCAN and the screened hybrid HSE06 each relaxed all the atoms, at a fixed lattice. The learned potential PET-MAD, which knows no charge, relaxed 94 starts near this site and proposed 17 forms. Rough neutral single points, and then the relaxed states' orbitals, suggested which charges could be stable with the Fermi level between about -1.6 and 2.6 eV on HSE06's scale below. No charge past ±4 was tried, nor past ±2 in a cell that differs from the clean one only by an O atom or an added H. r²SCAN relaxed the likeliest forms, and some that were built by rule, with the charge +1, 0, −1 or −2. In each charge that it held, it also relaxed any new form among the lowest two that another learned potential found from those forms and 32 or more distortions. That search had two rounds, whose starts and forms are counted together, repeats included. The second had more and other distortions, and handed up to twice as many forms to r²SCAN. HSE06 relaxed the lowest of them and further starts, with the charge +1 or 0. Each charge's lowest state was then solved again, in every functional, with a free spin and a search for lower electronic states. A charge counts only if it stays at the defect. Its periodic images are removed by this study's own solution of Komsa and Pasquarello's model, with a Gaussian charge and a fitted dipole between layers of calculated permittivity, lined up at the far atoms. As a check, HSE06 relaxed each state again in a cell of twice the area, without that search. A layer's band edges are calculated apart, in the same functional on a k-mesh, and lined up by the potential at its inner atoms. They are the bulk material's, and lack a thin layer's confinement, though a monolayer's are those of the lone sheet. A crystal's have r²SCAN's shift from spin–orbit coupling, which nothing else has, and a glass's lie in the tails of its bands. No energy has vibrations or temperature.", "known_errors": "Against 10 measured levels of dangling bonds at Si and SiC under SiO₂, HSE06 was 0.58 eV off on average (28% of the gap). That failed our check, as it did no better between like cases than predicting no change. On Si its +1/0 levels were on average 0.31 eV too low (28%), and its 0/−1 levels 0.13 eV too high (12%). On SiC those of a C adatom over a second-layer C, which may not be the measured centre, were 2.01 eV too high (62%). Against 46 measured levels of main-group defects in bulk crystals, placed in the middle of such stacks' channels, HSE06 gave a value for 43, and was 0.13 eV off on average (7% of the gap). That missed our marks, but beat predicting no change between like cases. Against 24 measured levels of transition metals placed likewise, HSE06 was 0.18 eV off on average (13% of the gap). That passed our check. Against 9 measured levels in insulators, which are less surely assigned, HSE06 gave a value for 7, and was 0.54 eV off on average (8% of the insulator's calculated gap), mostly too low. That missed our marks, but beat predicting no change between like cases. Against 36 measured valence offsets at insulators, HSE06 was 0.73 eV off on average (36% of their size), mostly too low. That missed our marks, but beat predicting no change between like cases. HSE06's isotropic hyperfine couplings were a median of 22% from 9 measured ones. That missed our marks, but beat predicting no change between like cases. A 4×4 k-mesh moved r²SCAN's formation energies of seven defects by up to 0.03 eV (about 1%) in a stack on Si that is 12 Å wide, and a Si vacancy's by 0.18 eV (about 5%) in one of 11 Å. The search for forms had one round unless the method says two, and it can miss a lower one, above all in a glass. After one round, a harder search put some charge over 0.1 eV lower in r²SCAN in 18 of 70 random defects, by 0.55 eV on average (19% of those formation energies) and up to 1.3. After two, a third round did so in 8 of 50 others, by 0.47 eV on average (23% of those formation energies) and up to 1.0. A state with fewer than two unpaired electrons had our DFT code's light search for lower electronic states, and its standard one lowered none of 180 such states. In 139 defects, VASP's r²SCAN levels on the same structures differed by 0.02 eV on average (0.8% of the first layer's HSE06 gap).", "notes": ["None of the other charges that were tried gave HSE06 a deep level in that range. This cell can't show a shallow level."], "conventions": "Edges, levels and orbitals count from each functional's own valence edge of Si, where that layer comes nearest to the defect. A formation energy has the Fermi level there, and exchanges atoms with O₂ molecules. Atoms keep their numbers in the clean stack. The near atoms' places count from the defect's centre, with z across the layers. Each is at its periodic image nearest that, so a bond may cross the cell's edge. An IAO charge is an atom's charge in our DFT code's intrinsic atomic orbitals.", "band_edges_eV": {"HSE06": {"Si": {"valence": 0.0, "conduction": 1.13}, "amorphous HfSiO₄": {"valence": -3.33, "conduction": 2.57}}, "HISS": {"Si": {"valence": 0.0, "conduction": 1.41}, "amorphous HfSiO₄": {"valence": -3.78, "conduction": 2.96}}, "TASK": {"Si": {"valence": 0.0, "conduction": 1.0}, "amorphous HfSiO₄": {"valence": -3.08, "conduction": 2.64}}, "r²SCAN": {"Si": {"valence": 0.0, "conduction": 0.76}, "amorphous HfSiO₄": {"valence": -2.79, "conduction": 1.96}}, "G₀W₀ from HSE06, in the bulk crystal, on HSE06's scale, with no like correction to the defect's levels": {"known_error": "G₀W₀'s edges aren't shown to be better than the hybrids'. It has no vertex terms or vibrations, its gap of Si is 1.41 eV, or 26% over the 1.12 measured at room temperature, and a start from r²SCAN made seven crystals' gaps 6 to 15% narrower.", "Si": {"valence": -0.55, "conduction": 0.86}}}, "lowest held charges as the Fermi level rises through the gap of Si": {"HSE06": ["0"], "HISS": ["0"], "TASK": ["0"], "r²SCAN": ["0"]}, "charge_states": [{"charge": "0", "formation_energy_eV": {"HSE06": -3.63, "HISS": -4.0, "r²SCAN": -3.75}, "in_HSE06": {"net_spin_moment_mu_B": 0, "atoms": [{"atom": "O235", "bonds_angstrom": {"Si7": 1.602, "Si15": 1.641}, "bond_angles_degrees": [142.1], "iao_charge": -0.91}, {"atom": "Si7", "bonds_angstrom": {"O235": 1.602, "O125": 1.608, "O116": 1.642, "Si10": 2.351}, "bond_angles_degrees": [102.1, 103.9, 107.0, 108.9, 112.8, 122.2], "iao_charge": 1.45, "iao_charge_in_the_clean_stack": 1.05}, {"atom": "Si15", "bonds_angstrom": {"O235": 1.641, "Si8": 2.32, "Si24": 2.34, "Si23": 2.344}, "bond_angles_degrees": [98.6, 101.2, 104.8, 113.1, 114.4, 124.4], "iao_charge": 0.55, "iao_charge_in_the_clean_stack": -0.1}], "new_bonds_angstrom": {"Si7–O235": 1.6, "Si15–O235": 1.64}, "broken_bonds_angstrom": {"Si7–Si15": 3.07}, "largest_move_of_a_host_atom_angstrom": {"within 5 Å": 0.43, "beyond": 0.15}, "included_correction_for_periodic_images_eV": 0.0, "near_atoms_angstrom": {"O235": [0.0, 0.0, 0.0], "Si7": [-1.4, -0.57, -0.52], "Si15": [0.67, 0.9, 1.2], "O125": [-1.08, -1.08, -2.01], "O116": [-2.51, 0.62, -0.8], "Si8": [1.51, 2.63, -0.09], "H126": [1.9, 2.07, -1.41], "Si24": [1.99, -0.61, 2.41], "Si10": [-2.23, -2.0, 1.15], "Si23": [-0.88, 2.04, 2.54], "O124": [1.39, -3.0, -1.52], "Si4": [-3.49, 1.76, -0.1], "Si14": [3.31, -1.94, 0.95], "Si12": [-2.16, 3.35, 1.04], "Si5": [-0.38, 4.11, -0.35], "Si6": [2.08, -3.61, -0.17], "Si21": [-0.8, -3.42, 2.36]}}, "change of HSE06's formation energy in a cell of twice the area, eV": -0.14, "higher_forms_without_the_electronic_search": {"r²SCAN": [{"eV_higher": 0.66, "net_spin_moment_mu_B": 0, "new_bonds_angstrom": {"Si8–O235": 1.65, "Si15–O235": 1.66}, "broken_bonds_angstrom": {"Si8–Si15": 2.96}}, {"eV_higher": 1.09, "net_spin_moment_mu_B": 0, "new_bonds_angstrom": {"Si7–O235": 1.63, "Si8–O235": 1.65, "Si10–Si15": 2.45}, "broken_bonds_angstrom": {"Si7–Si10": 3.7, "Si8–Si15": 4.05}}]}}], "charges_tried_and_not_held": {"HSE06": {"+1": "a hole lay in the stack's own filled states, wholly or in part"}, "r²SCAN": {"+1": "a hole lay in the stack's own filled states, wholly or in part", "−1": "an electron lay in the stack's own empty states, wholly or in part", "−2": "an electron lay in the stack's own empty states, wholly or in part"}}, "agreement_of_the_functionals": {"formation_energies_of_one_sign": "1 of 1"}, "run_times": ["r²SCAN relaxation in our DFT code (234 atoms): 97 s on 16 vCPUs (AMD EPYC).", "search of the defect's forms with the learned potential PET-MAD, 2 runs (235 atoms): 312 to 752 s each on 16 vCPUs (AMD EPYC, Intel Xeon).", "r²SCAN single point with a search for lower states in our DFT code (234 atoms): 191 s on 16 vCPUs (AMD EPYC).", "r²SCAN rough single points on the proposed forms in our DFT code, 5 runs (235 atoms): 41 to 163 s each on 16 vCPUs (AMD EPYC 9755).", "r²SCAN relaxation in our DFT code, 9 runs (234 to 235 atoms): 12 to 21 s each on one H100.", "relaxations with a learned potential, and not DFT, 2 runs (235 atoms): 8 to 13 s each on one shared H100.", "r²SCAN single point with a search for lower states in our DFT code (235 atoms): 16 s on one H100.", "HSE06 relaxation in our DFT code (234 atoms): 419 s on 16 vCPUs (AMD EPYC).", "HSE06 single point with a search for lower states in our DFT code (234 atoms): 46 s on one H200.", "HSE06 relaxation in our DFT code, 3 runs (235 to 469 atoms): 17 to 45 s each on one H100.", "HSE06 single point with a search for lower states in our DFT code (235 atoms): 48 s on one H100.", "HISS single point with a search for lower states in our DFT code, 2 runs (234 to 235 atoms): 66 to 94 s each on one H100.", "TASK single point with a search for lower states in our DFT code (235 atoms): 16 s on one H100.", "TASK single point with a search for lower states in our DFT code (234 atoms): 209 s on 16 vCPUs (AMD EPYC).", "HSE06 relaxation in our DFT code (468 atoms): 43 s on one H200."]}